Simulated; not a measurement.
{"formula": "Ba2Sr3Nb10O30", "space_group": "P1", "property": "refractive index and optical absorption", "method": {"name": "r²SCAN by independent particles, moved to HSE06's gap, without excitons, local fields, phonons or spin–orbit coupling", "program": "dft", "known_error": "In our tests on 54 crystals with direct gaps over 1.2 eV, it missed the refractive index measured below the gap by 3% on average, while Abbe numbers were about a quarter too high, and absorption near the edge was often only half the measured."}, "notes": ["The onsets share the error of HSE06's gap. In our tests on 25 oxides of early transition metals to which it gave 2 to 4 eV, HSE06 missed the measured gap, mostly an edge of absorption, by 0.4 eV on average, and was usually too wide.", "Coordinates of k are in the reciprocal axes of the conventional cell.", "The remaining notes are on the crystal's structure and ground state.", "The gap in r²SCAN is typically 20 to 30% too narrow, by our tests."], "caution": "The crystal's structure or ground state is in some doubt; see the notes after the results.", "structure": {"cell": {"a": 3.946, "b": 12.626, "c": 12.614, "alpha": 89.54, "beta": 90.14, "gamma": 90.08}, "sites": [["Ba", "1a", -0.013, -0.0042, 0.0012], ["Ba", "1a", -0.012, 0.8129, 0.4741], ["Sr", "1a", -0.0145, 0.1608, 0.6665], ["Sr", "1a", -0.0124, 0.6671, 0.1643], ["Sr", "1a", -0.0128, 0.4484, 0.8025], ["Nb", "1a", 0.4835, 0.8805, 0.2363], ["Nb", "1a", 0.4819, 0.2328, 0.8792], ["Nb", "1a", 0.4925, 0.9448, 0.7377], ["Nb", "1a", 0.492, 0.7389, 0.9485], ["Nb", "1a", 0.5004, 0.0845, 0.4526], ["Nb", "1a", 0.5045, 0.4553, 0.0777], ["Nb", "1a", 0.4988, 0.5832, 0.3701], ["Nb", "1a", 0.4918, 0.3707, 0.5813], ["Nb", "1a", 0.5123, 0.654, 0.6632], ["Nb", "1a", 0.5217, 0.1787, 0.1753], ["O", "1a", 0.4775, 0.5042, 0.6795], ["O", "1a", 0.473, 0.6613, 0.8253], ["O", "1a", 0.4737, 0.3058, 0.7385], ["O", "1a", 0.4731, 0.6121, 0.0371], ["O", "1a", 0.4726, 0.0312, 0.61], ["O", "1a", 0.4737, 0.7369, 0.3124], ["O", "1a", 0.473, 0.8114, 0.1046], ["O", "1a", 0.4751, 0.1015, 0.8106], ["O", "1a", 0.4733, 0.1646, 0.3269], ["O", "1a", 0.4743, 0.3283, 0.159], ["O", "1a", 0.4766, 0.6675, 0.514], ["O", "1a", 0.4765, 0.8195, 0.6617], ["O", "1a", 0.4752, 0.1615, 0.014], ["O", "1a", 0.4744, 0.2298, 0.5367], ["O", "1a", 0.4765, 0.5345, 0.2314], ["O", "1a", 0.4761, 0.0144, 0.1661], ["O", "1a", 0.475, 0.4541, 0.4569], ["O", "1a", 0.473, 0.8868, 0.8873], ["O", "1a", 0.478, 0.396, 0.9396], ["O", "1a", 0.4764, 0.9469, 0.3921], ["O", "1a", 0.9747, 0.0839, 0.4742], ["O", "1a", 0.9758, 0.3697, 0.6058], ["O", "1a", 0.976, 0.4743, 0.081], ["O", "1a", 0.9766, 0.6014, 0.3721], ["O", "1a", 0.9737, 0.7537, 0.9691], ["O", "1a", 0.976, 0.8721, 0.2503], ["O", "1a", 0.9747, 0.9648, 0.7509], ["O", "1a", 0.9766, 0.2498, 0.8746], ["O", "1a", 0.9813, 0.6614, 0.6694], ["O", "1a", 0.9796, 0.1649, 0.164]], "relaxed_in": "r²SCAN", "starting_structure": "a calculated one from the Materials Project"}, "values": {"refractive_index_at_long_wavelengths": 2.16, "electronic_permittivity": 4.65, "refractive_index_at_589_nm": 2.23, "refractive_index_at_589_nm_by_polarisation": {"at 47° from c": 2.17, "at 25° from a": 2.25, "at 43° from c": 2.26}, "birefringence_at_long_wavelengths": 0.076, "birefringence_at_589_nm": 0.088, "abbe_number": 23, "onset_of_direct_absorption_at_1_per_μm_eV": 4.43, "onset_above_band_gap_eV": 0.81, "onset_of_direct_absorption_at_10_per_μm_eV": 4.71, "direct_absorption_at_589_nm_per_μm": 0, "efficiency_of_an_ideal_solar_cell_0.5_μm_thick_by_direct_absorption_percent": 0.0}, "measured": ["Measured on Sr0.6Ba0.4Nb2O6 (alloy): refractive index 2.31 (at 632.8 nm, polycrystalline sol-gel film on fused silica, ellipsometry)."], "ground_state": {"method": "r²SCAN", "program": "dft", "energy_above_hull_meV_per_atom": 32, "magnetic_order": "none"}, "notes_on_the_results": {"notes": ["Every transition is moved up by 0.97 eV, which makes the least direct gap 4.17 eV, as in HSE06. The band gap in HSE06 is 3.62 eV, and without phonons nothing is absorbed between the two.", "The transition across r²SCAN's least direct gap, at a point near k = (0, 0.2, 0.39), is forbidden or nearly so: its Kane energy 2|p|²/m is under 0.01 eV. The first transition at that point whose mean Kane energy is 1 eV or more lies 0.56 eV higher.", "Some polarisation reaches 1 per μm at 4.38 eV, and at 4.58 eV all of them do, a spread of 0.20 eV. The first polarisation lies at 27° from b and the last at 35° from c, 81° apart.", "Up to 11 eV, the mean ε₂, smoothed by 0.1 eV, has peaks of 8.3 at 6.0 eV and 4.4 at 10.3 eV.", "The remaining notes are on the crystal's structure and ground state.", "The crystal's relaxation moved far from the starting structure."]}, "run_times": {"this_property": ["HSE06 single point with band energies (45 atoms, 20 k-points, bands at 7 k-points): 75 s on 32 vCPUs (AMD EPYC).", "r²SCAN single point with independent-particle optics (45 atoms, 32 k-points, 389 bands, k·p interpolation between the k-points): 7.6 min on 16 vCPUs (Intel Xeon).", "r²SCAN single point with independent-particle optics (45 atoms, 32 k-points, 1 k-point for the optics, 145 empty bands): 89 s on 16 vCPUs (AMD EPYC).", "Together these used 3.1 vCPU-hours."]}}